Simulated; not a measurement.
{"subject": "A step of wet etching: the Ge–O bond of GeF₃–OGe(OH)₃, attacked in water by HCl, with 3 further water molecules", "context": "The cluster is a free molecule that stands for one site of GeO₂, with no lattice to hold it. The etchant is met in hydrochloric acid and the SC-2 clean. Clusters and etchants are crossed systematically, so this needn't be a workable etch, and one step's rate isn't a film's etch rate.", "cluster_smiles": "[OH][Ge]([OH])([OH])[O:2][Ge:1]([F])([F])[F]", "etchant_smiles": "[ClH:3]", "numbered_atoms": "1 is the centre, 2 leaves it, and 3 or an atom like it attacks. Protons on N, O, S and halogens are free to move, so the names are of the starting forms.", "total_charge": 0, "method": {"search": "A learned potential (OrbMol-v2), with a correction for the solvent that we fitted to DFT, searched at random for the complexes, intermediates and saddles, with protons passing directly or by way of the other molecules. It kept only paths on which the named etchant breaks the named bond, though a water may bind the centre too, and which leave the cluster's other bonds whole. So an attack by another of the molecules, on another bond or on a capping group may be faster. Most of that search ran on a quicker network that we taught to copy the potential, which then refined the lowest. All structures are closed shells, so no path by way of radicals, or of the solid's own electrons and holes, was searched.", "structures_and_vibrations": "B3LYP-D4 in PySCF, in a C-PCM continuum of water with SMD's radii (but at least 2 Å for metals), then converged the lowest candidates, followed each saddle downhill to both its ends by relaxations in short steps, and gave the vibrations, by differences of its forces. Its basis is def2-SVP on H to F, and def2-TZVP on heavier atoms without the main groups' f functions, with diffuse functions on N, chalcogens and halogens. Every structure, vibration and energy here is from DFT or beyond. ", "energies": "Final energies are single points by PySCF, in the def2-TZVPD basis with density fitting, in SMD's continuum of water at 25 °C, with SMD18's radii for Br and I and at least 2 Å for each metal. Elements past Kr have def2's scalar-relativistic core potentials, and there is no other relativity, no spin–orbit coupling and no counterpoise correction. The second continuum is C-PCM, with 1.2 times the van der Waals radii (1.32 Å for H, and at least 2.4 Å for metals) and no surface tensions. The values in a vacuum are on the same structures. There most ions with two or more negative charges don't bind their last electrons, which only the basis holds in. CCSD(T) is a composite estimate of its basis limit in a vacuum, with ωB97M-V's solvation energy added: Hartree–Fock in quadruple zeta, MP2's correlation extrapolated from triple and quadruple zeta (both by PySCF), and Psi4's DLPNO-CCSD(T) less its local MP2 in triple zeta, with its normal cut-offs, but for a tight one on pairs and looser ones on triples. The bases are jun-cc-pV(n+d)Z for H, B to F and Al to Cl, cc-pwCVnZ for the d block, and aug-cc-pwCVnZ less its highest diffuse shell for the heavier p block, with core potentials from Cu on. The d block's outer cores and the heavier p block's d shells are correlated, and other cores are frozen. On 14 small reactions of ours, the local approximation was 0.014 eV (0.6% of their mean size) from canonical CCSD(T) on average, and at most 0.04 eV (3%), and bound every complex a little too weakly.", "charges_and_bond_orders": "Charges, Wiberg's bond orders (both in intrinsic atomic orbitals) and frontier levels are ωB97M-V's in SMD. Atoms are numbered by their lines in that point's own structure, and angles are in degrees.", "free_energies": "A free energy adds to each method's energy the zero-point and thermal terms of a rigid rotor and harmonic oscillator, with Grimme's free-rotor entropy for soft modes, at 1 mol/L. Each state is the lowest arrangement that was found for it, with no symmetry number or entropy of conformers, so values are for one bond. Changes of conformer and of hydrogen bonds, the moves of protons away from an intermediate's centre or within the reactants' and products' complexes, and a metal's uptake of water are all taken to be fast.", "barriers_and_rates": "The barrier is the largest rise in free energy along the path, from the separate reactants, their complex, or any intermediate that is reached before that rise's top. B3LYP-D4, with estimated thermal terms, judges which minima off the path are so reached. But where such a minimum seemed deep enough to raise the barrier, and its way in lay within about 30 kJ/mol of that top, ωB97M-V at 25 °C settles it for all methods. Every method's barrier is along the path that is lowest by ωB97M-V, which needn't be its own lowest. Rates are Eyring's, with no tunnelling or recrossing. The continuum is that of pure water at 25 °C at every temperature, which is a rough stand-in for a hot or concentrated bath, and its own entropy is counted in the energy. Bringing molecules together costs a gas's entropy here, so a barrier from the separate reactants probably grows too fast with temperature, by roughly 15 kJ/mol in 100 K, and these rates give no reliable activation energy."}, "known_errors": "These calculations missed their check against measurements, in every method. On 31 measured rates of molecules in water, ωB97M-V's barriers are 13 kJ/mol (17%) off on average, which is over a hundredfold in rate. It orders 49 of 53 clearly different pairs of molecules' rates rightly, but its differences are about as far off as the measured ones are large. Against 19 etch rates of Si, Ge and their compounds, each taken as one site's barrier, it's 27 kJ/mol (30%) off, and orders only 16 of 21 clear pairs rightly, so it doesn't predict selectivities. Its 22 activation energies are 30 kJ/mol (51%) too low on average. No molecule tested an oxidation, fluoride's attack on Si, or any bond of Si or Ge but Si–O, and nothing tested HfO₂, ZrO₂, a low-k film or any III–V compound but AlN. In our own tests, three new searches in place of the one, with an earlier and less thorough way of following them up, moved 102 barriers by 4 kJ/mol (6%) on average, 13 of them by over 10, and by at most 26. Converging and vibrating the structures again in a triple-zeta basis on every atom moved 21 smaller cases' barriers by 1.2 kJ/mol (1.4%) on average, and by at most 4. The forces leave out the grid's response. Adding it, on a finer grid, moved 34 structures' free energies by 0.3 kJ/mol on average (0.4% of a typical barrier), and by at most 3.", "separate_reactants": {"about": "The zero of every level is the cluster alone at 1 mol/L, and the etchant together with its waters at 1 mol/L, each in the continuum. That leaves out the coming together of Cl⁻ and H₃O⁺ from a dilute bath, whose free energy is +22 kJ/mol by ωB97M-V at 1 mol/L, from three waters round each.", "cluster": {"centre": "Ge6", "centre's_charge": 2.01, "centre's_neighbours": [{"atoms": "Ge6–O5", "group": "O(Ge), which leaves", "length_ang": 1.719, "bond_order": 0.86, "charge": -0.92, "hydrogen_bonds_accepted": 0}, {"atoms": "Ge6–F7", "group": "F", "length_ang": 1.729, "bond_order": 0.68, "charge": -0.54, "hydrogen_bonds_accepted": 0, "angle_from_the_leaving_atom": 109}, {"atoms": "Ge6–F8", "group": "F", "length_ang": 1.732, "bond_order": 0.67, "charge": -0.54, "hydrogen_bonds_accepted": 0, "angle_from_the_leaving_atom": 114}, {"atoms": "Ge6–F9", "group": "F", "length_ang": 1.732, "bond_order": 0.67, "charge": -0.54, "hydrogen_bonds_accepted": 0, "angle_from_the_leaving_atom": 114}], "highest_filled_eV": -11.816, "lowest_empty_eV": -0.016}, "etchant_with_its_waters": {"molecules": "Cl⁻ + H₃O⁺ + 2 H₂O", "highest_filled_eV": -9.665}}, "mechanism": "associative: the centre takes a new group, and the bond breaks afterwards", "lowest_path_found": [{"point": "the reactants' complex", "molecules": "Ge₂H₃O₄F₃ + Cl⁻ + H₃O⁺ + 2 H₂O", "free_energy_at_25_C_kJ_per_mol": {"ωB97M-V": 8.1, "PBE0-D3(BJ)": 6.1, "r²SCAN-D4": 5.0, "LC-ωPBE-D3(BJ)": 9.4, "ωB97M-V in C-PCM": 13.4}, "energy_without_thermal_terms_by_ωB97M-V_kJ_per_mol": -50.7, "centre": "Ge6", "centre's_charge": 1.99, "centre's_neighbours": [{"atoms": "Ge6–O5", "group": "O(Ge), which leaves", "length_ang": 1.718, "bond_order": 0.85, "charge": -0.92, "hydrogen_bonds_accepted": 0}, {"atoms": "Ge6–F7", "group": "F", "length_ang": 1.734, "bond_order": 0.67, "charge": -0.54, "hydrogen_bonds_accepted": 0, "angle_from_the_leaving_atom": 111}, {"atoms": "Ge6–F8", "group": "F", "length_ang": 1.73, "bond_order": 0.68, "charge": -0.54, "hydrogen_bonds_accepted": 0, "angle_from_the_leaving_atom": 116}, {"atoms": "Ge6–F9", "group": "F", "length_ang": 1.729, "bond_order": 0.68, "charge": -0.54, "hydrogen_bonds_accepted": 0, "angle_from_the_leaving_atom": 112}]}, {"point": "held point 1", "what": "No lower saddle was found for this part, in which Ge6–O12 forms. In its place this is the structure relaxed with Ge6–O12 held apart, from which DFT falls to the bonded side when it's let go.", "force_left_on_that_bond_eV_per_ang": 0.06, "free_energy_at_25_C_kJ_per_mol": {"ωB97M-V": 13.8, "PBE0-D3(BJ)": 10.6, "r²SCAN-D4": 9.7, "LC-ωPBE-D3(BJ)": 14.7, "ωB97M-V in C-PCM": 19.2}, "energy_without_thermal_terms_by_ωB97M-V_kJ_per_mol": -46.4, "centre": "Ge6", "centre's_charge": 2.0, "centre's_neighbours": [{"atoms": "Ge6–O5", "group": "O(Ge), which leaves", "length_ang": 1.717, "bond_order": 0.85, "charge": -0.91, "hydrogen_bonds_accepted": 0}, {"atoms": "Ge6–F7", "group": "F", "length_ang": 1.734, "bond_order": 0.67, "charge": -0.54, "hydrogen_bonds_accepted": 0, "angle_from_the_leaving_atom": 112}, {"atoms": "Ge6–F8", "group": "F", "length_ang": 1.731, "bond_order": 0.68, "charge": -0.54, "hydrogen_bonds_accepted": 0, "angle_from_the_leaving_atom": 115}, {"atoms": "Ge6–F9", "group": "F", "length_ang": 1.727, "bond_order": 0.68, "charge": -0.54, "hydrogen_bonds_accepted": 0, "angle_from_the_leaving_atom": 111}, {"atoms": "Ge6–O12", "group": "OH₂", "length_ang": 3.458, "bond_order": 0, "charge": -0.76, "hydrogen_bonds_accepted": 1, "angle_from_the_leaving_atom": 76}]}, {"point": "intermediate 1", "what": "an adduct", "molecules": "Ge₂H₅O₅F₃ + Cl⁻ + H₃O⁺ + H₂O", "free_energy_at_25_C_kJ_per_mol": {"ωB97M-V": -10.0, "PBE0-D3(BJ)": -9.7, "r²SCAN-D4": -15.0, "LC-ωPBE-D3(BJ)": -7.6, "ωB97M-V in C-PCM": 2.2}, "energy_without_thermal_terms_by_ωB97M-V_kJ_per_mol": -82.7, "centre": "Ge6", "centre's_charge": 1.91, "centre's_neighbours": [{"atoms": "Ge6–O5", "group": "O(Ge), which leaves", "length_ang": 1.765, "bond_order": 0.73, "charge": -0.93, "hydrogen_bonds_accepted": 0}, {"atoms": "Ge6–F7", "group": "F", "length_ang": 1.764, "bond_order": 0.62, "charge": -0.57, "hydrogen_bonds_accepted": 0, "angle_from_the_leaving_atom": 114}, {"atoms": "Ge6–F8", "group": "F", "length_ang": 1.796, "bond_order": 0.57, "charge": -0.6, "hydrogen_bonds_accepted": 0, "angle_from_the_leaving_atom": 96}, {"atoms": "Ge6–F9", "group": "F", "length_ang": 1.768, "bond_order": 0.61, "charge": -0.57, "hydrogen_bonds_accepted": 0, "angle_from_the_leaving_atom": 119}, {"atoms": "Ge6–O13", "group": "OH₂", "length_ang": 1.964, "bond_order": 0.45, "charge": -0.68, "hydrogen_bonds_accepted": 0, "angle_from_the_leaving_atom": 96}]}, {"point": "saddle 1", "what": "Between the two ends of its descents, Ge6–Cl10 forms.", "unstable_mode_per_cm": "42i", "that_mode_mostly_changes": ["Ge6–Cl10"], "free_energy_at_25_C_kJ_per_mol": {"ωB97M-V": -3.7, "PBE0-D3(BJ)": 4.6, "r²SCAN-D4": -5.9, "LC-ωPBE-D3(BJ)": 2.8, "ωB97M-V in C-PCM": -2.4}, "energy_without_thermal_terms_by_ωB97M-V_kJ_per_mol": -74.8, "centre": "Ge6", "centre's_charge": 1.87, "centre's_neighbours": [{"atoms": "Ge6–O5", "group": "O(Ge), which leaves", "length_ang": 1.772, "bond_order": 0.74, "charge": -0.93, "hydrogen_bonds_accepted": 0}, {"atoms": "Ge6–F7", "group": "F", "length_ang": 1.772, "bond_order": 0.61, "charge": -0.57, "hydrogen_bonds_accepted": 0, "angle_from_the_leaving_atom": 146}, {"atoms": "Ge6–F8", "group": "F", "length_ang": 1.797, "bond_order": 0.57, "charge": -0.59, "hydrogen_bonds_accepted": 0, "angle_from_the_leaving_atom": 95}, {"atoms": "Ge6–F9", "group": "F", "length_ang": 1.761, "bond_order": 0.61, "charge": -0.58, "hydrogen_bonds_accepted": 0, "angle_from_the_leaving_atom": 108}, {"atoms": "Ge6–Cl10", "group": "Cl", "length_ang": 3.422, "bond_order": 0.07, "charge": -0.72, "hydrogen_bonds_accepted": 2, "angle_from_the_leaving_atom": 74}, {"atoms": "Ge6–O13", "group": "OH₂", "length_ang": 1.973, "bond_order": 0.43, "charge": -0.67, "hydrogen_bonds_accepted": 0, "angle_from_the_leaving_atom": 87}]}, {"point": "intermediate 2", "what": "an adduct", "molecules": "Ge₂H₅O₅ClF₃⁻ + H₃O⁺ + H₂O", "free_energy_at_25_C_kJ_per_mol": {"ωB97M-V": -36.8, "PBE0-D3(BJ)": -25.3, "r²SCAN-D4": -39.1, "LC-ωPBE-D3(BJ)": -31.0, "ωB97M-V in C-PCM": -30.4}, "energy_without_thermal_terms_by_ωB97M-V_kJ_per_mol": -107.4, "centre": "Ge6", "centre's_charge": 1.68, "centre's_neighbours": [{"atoms": "Ge6–O5", "group": "O(Ge), which leaves", "length_ang": 1.895, "bond_order": 0.53, "charge": -0.89, "hydrogen_bonds_accepted": 1}, {"atoms": "Ge6–F7", "group": "F", "length_ang": 1.815, "bond_order": 0.53, "charge": -0.62, "hydrogen_bonds_accepted": 0, "angle_from_the_leaving_atom": 89}, {"atoms": "Ge6–F8", "group": "F", "length_ang": 1.812, "bond_order": 0.54, "charge": -0.61, "hydrogen_bonds_accepted": 0, "angle_from_the_leaving_atom": 173}, {"atoms": "Ge6–F9", "group": "F", "length_ang": 1.834, "bond_order": 0.5, "charge": -0.61, "hydrogen_bonds_accepted": 0, "angle_from_the_leaving_atom": 89}, {"atoms": "Ge6–Cl10", "group": "Cl", "length_ang": 2.251, "bond_order": 0.72, "charge": -0.44, "hydrogen_bonds_accepted": 0, "angle_from_the_leaving_atom": 94}, {"atoms": "Ge6–O13", "group": "OH₂", "length_ang": 2.064, "bond_order": 0.36, "charge": -0.67, "hydrogen_bonds_accepted": 0, "angle_from_the_leaving_atom": 88}]}, {"point": "saddle 2", "what": "Between the two ends of its descents, H17 moves from O12 to O5.", "unstable_mode_per_cm": "483i", "that_mode_mostly_changes": ["O5–H17", "O12–H17"], "free_energy_at_25_C_kJ_per_mol": {"ωB97M-V": -41.0, "PBE0-D3(BJ)": -29.6, "r²SCAN-D4": -45.3, "LC-ωPBE-D3(BJ)": -35.0, "ωB97M-V in C-PCM": -33.9}, "energy_without_thermal_terms_by_ωB97M-V_kJ_per_mol": -105.2, "note": "By ωB97M-V, with the thermal terms, it lies under a neighbouring minimum, and so is no barrier from that side.", "centre": "Ge6", "centre's_charge": 1.68, "centre's_neighbours": [{"atoms": "Ge6–O5", "group": "O(Ge), which leaves", "length_ang": 1.92, "bond_order": 0.49, "charge": -0.84, "hydrogen_bonds_accepted": 1}, {"atoms": "Ge6–F7", "group": "F", "length_ang": 1.81, "bond_order": 0.54, "charge": -0.61, "hydrogen_bonds_accepted": 0, "angle_from_the_leaving_atom": 88}, {"atoms": "Ge6–F8", "group": "F", "length_ang": 1.809, "bond_order": 0.55, "charge": -0.61, "hydrogen_bonds_accepted": 0, "angle_from_the_leaving_atom": 172}, {"atoms": "Ge6–F9", "group": "F", "length_ang": 1.834, "bond_order": 0.49, "charge": -0.6, "hydrogen_bonds_accepted": 1, "angle_from_the_leaving_atom": 87}, {"atoms": "Ge6–Cl10", "group": "Cl", "length_ang": 2.253, "bond_order": 0.72, "charge": -0.44, "hydrogen_bonds_accepted": 0, "angle_from_the_leaving_atom": 94}, {"atoms": "Ge6–O13", "group": "OH₂", "length_ang": 2.022, "bond_order": 0.39, "charge": -0.67, "hydrogen_bonds_accepted": 0, "angle_from_the_leaving_atom": 88}], "other_changing_bonds": [{"atoms": "O5–H17", "length_ang": 1.227, "bond_order": 0.39}, {"atoms": "O12–H17", "length_ang": 1.193, "bond_order": 0.43}]}, {"point": "intermediate 3", "what": "an adduct", "molecules": "Ge₂H₆O₅ClF₃ + 2 H₂O", "free_energy_at_25_C_kJ_per_mol": {"ωB97M-V": -43.8, "PBE0-D3(BJ)": -30.8, "r²SCAN-D4": -44.3, "LC-ωPBE-D3(BJ)": -36.3, "ωB97M-V in C-PCM": -40.7}, "energy_without_thermal_terms_by_ωB97M-V_kJ_per_mol": -111.5, "centre": "Ge6", "centre's_charge": 1.69, "centre's_neighbours": [{"atoms": "Ge6–O5", "group": "OH(Ge), which leaves", "length_ang": 1.975, "bond_order": 0.42, "charge": -0.79, "hydrogen_bonds_accepted": 0}, {"atoms": "Ge6–F7", "group": "F", "length_ang": 1.801, "bond_order": 0.55, "charge": -0.61, "hydrogen_bonds_accepted": 0, "angle_from_the_leaving_atom": 87}, {"atoms": "Ge6–F8", "group": "F", "length_ang": 1.801, "bond_order": 0.55, "charge": -0.61, "hydrogen_bonds_accepted": 0, "angle_from_the_leaving_atom": 173}, {"atoms": "Ge6–F9", "group": "F", "length_ang": 1.829, "bond_order": 0.5, "charge": -0.6, "hydrogen_bonds_accepted": 1, "angle_from_the_leaving_atom": 87}, {"atoms": "Ge6–Cl10", "group": "Cl", "length_ang": 2.242, "bond_order": 0.74, "charge": -0.43, "hydrogen_bonds_accepted": 0, "angle_from_the_leaving_atom": 92}, {"atoms": "Ge6–O13", "group": "OH₂", "length_ang": 2.001, "bond_order": 0.41, "charge": -0.67, "hydrogen_bonds_accepted": 0, "angle_from_the_leaving_atom": 88}]}, {"point": "saddle 3", "what": "Between the two ends of its descents, H23 moves from O13 to O11.", "unstable_mode_per_cm": "504i", "that_mode_mostly_changes": ["O11–H23", "O13–H23"], "free_energy_at_25_C_kJ_per_mol": {"ωB97M-V": -27.5, "PBE0-D3(BJ)": -20.0, "r²SCAN-D4": -32.9, "LC-ωPBE-D3(BJ)": -22.6, "ωB97M-V in C-PCM": -20.0}, "energy_without_thermal_terms_by_ωB97M-V_kJ_per_mol": -91.9, "centre": "Ge6", "centre's_charge": 1.69, "centre's_neighbours": [{"atoms": "Ge6–O5", "group": "OH(Ge), which leaves", "length_ang": 2.045, "bond_order": 0.36, "charge": -0.77, "hydrogen_bonds_accepted": 0}, {"atoms": "Ge6–F7", "group": "F", "length_ang": 1.809, "bond_order": 0.54, "charge": -0.61, "hydrogen_bonds_accepted": 0, "angle_from_the_leaving_atom": 87}, {"atoms": "Ge6–F8", "group": "F", "length_ang": 1.809, "bond_order": 0.55, "charge": -0.61, "hydrogen_bonds_accepted": 0, "angle_from_the_leaving_atom": 83}, {"atoms": "Ge6–F9", "group": "F", "length_ang": 1.829, "bond_order": 0.51, "charge": -0.59, "hydrogen_bonds_accepted": 1, "angle_from_the_leaving_atom": 86}, {"atoms": "Ge6–Cl10", "group": "Cl", "length_ang": 2.244, "bond_order": 0.74, "charge": -0.43, "hydrogen_bonds_accepted": 0, "angle_from_the_leaving_atom": 178}, {"atoms": "Ge6–O13", "group": "OH₂", "length_ang": 1.921, "bond_order": 0.49, "charge": -0.72, "hydrogen_bonds_accepted": 1, "angle_from_the_leaving_atom": 86}], "other_changing_bonds": [{"atoms": "O11–H23", "length_ang": 1.215, "bond_order": 0.41}, {"atoms": "O13–H23", "length_ang": 1.201, "bond_order": 0.42}]}, {"point": "intermediate 4", "what": "an adduct", "molecules": "Ge₂H₅O₅ClF₃⁻ + H₃O⁺ + H₂O", "free_energy_at_25_C_kJ_per_mol": {"ωB97M-V": -31.7, "PBE0-D3(BJ)": -20.8, "r²SCAN-D4": -35.1, "LC-ωPBE-D3(BJ)": -24.9, "ωB97M-V in C-PCM": -22.0}, "energy_without_thermal_terms_by_ωB97M-V_kJ_per_mol": -99.3, "centre": "Ge6", "centre's_charge": 1.68, "centre's_neighbours": [{"atoms": "Ge6–O5", "group": "OH(Ge), which leaves", "length_ang": 2.065, "bond_order": 0.35, "charge": -0.78, "hydrogen_bonds_accepted": 0}, {"atoms": "Ge6–F7", "group": "F", "length_ang": 1.813, "bond_order": 0.54, "charge": -0.61, "hydrogen_bonds_accepted": 0, "angle_from_the_leaving_atom": 85}, {"atoms": "Ge6–F8", "group": "F", "length_ang": 1.844, "bond_order": 0.49, "charge": -0.6, "hydrogen_bonds_accepted": 1, "angle_from_the_leaving_atom": 85}, {"atoms": "Ge6–F9", "group": "F", "length_ang": 1.81, "bond_order": 0.53, "charge": -0.62, "hydrogen_bonds_accepted": 0, "angle_from_the_leaving_atom": 84}, {"atoms": "Ge6–Cl10", "group": "Cl", "length_ang": 2.257, "bond_order": 0.72, "charge": -0.45, "hydrogen_bonds_accepted": 0, "angle_from_the_leaving_atom": 178}, {"atoms": "Ge6–O13", "group": "OH", "length_ang": 1.883, "bond_order": 0.56, "charge": -0.79, "hydrogen_bonds_accepted": 1, "angle_from_the_leaving_atom": 89}]}, {"point": "saddle 4", "what": "Between the two ends of its descents, Ge6–O5 breaks.", "unstable_mode_per_cm": "61i", "that_mode_mostly_changes": ["O5–Ge6"], "free_energy_at_25_C_kJ_per_mol": {"ωB97M-V": -19.0, "PBE0-D3(BJ)": -11.6, "r²SCAN-D4": -22.3, "LC-ωPBE-D3(BJ)": -13.2, "ωB97M-V in C-PCM": -11.6}, "energy_without_thermal_terms_by_ωB97M-V_kJ_per_mol": -88.8, "centre": "Ge6", "centre's_charge": 1.69, "centre's_neighbours": [{"atoms": "Ge6–O5", "group": "OH(Ge), which leaves", "length_ang": 2.882, "bond_order": 0.07, "charge": -0.84, "hydrogen_bonds_accepted": 0}, {"atoms": "Ge6–F7", "group": "F", "length_ang": 1.788, "bond_order": 0.58, "charge": -0.58, "hydrogen_bonds_accepted": 0, "angle_from_the_leaving_atom": 67}, {"atoms": "Ge6–F8", "group": "F", "length_ang": 1.841, "bond_order": 0.51, "charge": -0.59, "hydrogen_bonds_accepted": 1, "angle_from_the_leaving_atom": 83}, {"atoms": "Ge6–F9", "group": "F", "length_ang": 1.823, "bond_order": 0.52, "charge": -0.59, "hydrogen_bonds_accepted": 1, "angle_from_the_leaving_atom": 82}, {"atoms": "Ge6–Cl10", "group": "Cl", "length_ang": 2.178, "bond_order": 0.83, "charge": -0.36, "hydrogen_bonds_accepted": 0, "angle_from_the_leaving_atom": 171}, {"atoms": "Ge6–O13", "group": "OH", "length_ang": 1.817, "bond_order": 0.68, "charge": -0.8, "hydrogen_bonds_accepted": 1, "angle_from_the_leaving_atom": 80}]}, {"point": "the products' complex", "molecules": "GeHOClF₃⁻ + GeH₄O₄ + H₃O⁺ + H₂O", "free_energy_at_25_C_kJ_per_mol": {"ωB97M-V": -29.2, "PBE0-D3(BJ)": -28.2, "r²SCAN-D4": -32.8, "LC-ωPBE-D3(BJ)": -26.4, "ωB97M-V in C-PCM": -22.1}, "energy_without_thermal_terms_by_ωB97M-V_kJ_per_mol": -96.2, "centre": "Ge6", "centre's_charge": 1.72, "centre's_neighbours": [{"atoms": "Ge6–O5", "group": "OH(Ge), which leaves", "length_ang": 4.14, "bond_order": 0, "charge": -0.85, "hydrogen_bonds_accepted": 1}, {"atoms": "Ge6–F7", "group": "F", "length_ang": 1.788, "bond_order": 0.57, "charge": -0.56, "hydrogen_bonds_accepted": 1}, {"atoms": "Ge6–F8", "group": "F", "length_ang": 1.82, "bond_order": 0.53, "charge": -0.62, "hydrogen_bonds_accepted": 0}, {"atoms": "Ge6–F9", "group": "F", "length_ang": 1.839, "bond_order": 0.49, "charge": -0.59, "hydrogen_bonds_accepted": 1}, {"atoms": "Ge6–Cl10", "group": "Cl", "length_ang": 2.177, "bond_order": 0.85, "charge": -0.35, "hydrogen_bonds_accepted": 0}, {"atoms": "Ge6–O13", "group": "OH", "length_ang": 1.798, "bond_order": 0.71, "charge": -0.81, "hydrogen_bonds_accepted": 1}]}], "barrier": {"at_25_C_kJ_per_mol": {"ωB97M-V": 24.8, "PBE0-D3(BJ)": 22.9, "r²SCAN-D4": 22.0, "LC-ωPBE-D3(BJ)": 23.1, "ωB97M-V in C-PCM": 29.1}, "range_over_the_methods_kJ_per_mol": 7.1, "that_range_as_percent_of_ωB97M-V's_barrier": 29, "by_ωB97M-V_it_runs": "from intermediate 3 to saddle 4", "its_parts_by_ωB97M-V_kJ_per_mol": {"energy_in_a_vacuum": -9.8, "the_continuum": 32.4, "zero_point_energy": 0.1, "thermal_enthalpy": -2.4, "minus_T_times_entropy": 4.4}, "the_same_rise_by_the_structures'_B3LYP-D4_kJ_per_mol": 20.7}, "rates": [{"celsius": 25, "barrier_by_ωB97M-V_kJ_per_mol": 24.8, "log10_of_the_rate_per_second_with_1_mol_per_L_of_etchant_with_its_parts_together": {"ωB97M-V": 8.5, "PBE0-D3(BJ)": 8.8, "r²SCAN-D4": 8.9, "LC-ωPBE-D3(BJ)": 8.7, "ωB97M-V in C-PCM": 7.7}}, {"celsius": 80, "barrier_by_ωB97M-V_kJ_per_mol": 25.8, "log10_of_the_rate_per_second_with_1_mol_per_L_of_etchant_with_its_parts_together": {"ωB97M-V": 9.1, "PBE0-D3(BJ)": 9.4, "r²SCAN-D4": 9.5, "LC-ωPBE-D3(BJ)": 9.1, "ωB97M-V in C-PCM": 8.4}}], "another_path": {"mechanism": "associative: the centre takes a new group, and the bond breaks afterwards", "points": ["the reactants' complex", {"point": "held point 2", "what": "No lower saddle was found for this part, in which Ge6–Cl10 forms. In its place this is the structure relaxed with Ge6–Cl10 held apart, from which DFT falls to the bonded side when it's let go.", "force_left_on_that_bond_eV_per_ang": 0.04, "free_energy_at_25_C_kJ_per_mol": {"ωB97M-V": 16.3, "PBE0-D3(BJ)": 13.8, "r²SCAN-D4": 12.7, "LC-ωPBE-D3(BJ)": 18.6, "ωB97M-V in C-PCM": 24.4}, "energy_without_thermal_terms_by_ωB97M-V_kJ_per_mol": -47.9, "centre": "Ge6", "centre's_charge": 1.99, "centre's_neighbours": [{"atoms": "Ge6–O5", "group": "O(Ge), which leaves", "length_ang": 1.718, "bond_order": 0.86, "charge": -0.91, "hydrogen_bonds_accepted": 0}, {"atoms": "Ge6–F7", "group": "F", "length_ang": 1.735, "bond_order": 0.67, "charge": -0.55, "hydrogen_bonds_accepted": 0, "angle_from_the_leaving_atom": 112}, {"atoms": "Ge6–F8", "group": "F", "length_ang": 1.735, "bond_order": 0.66, "charge": -0.54, "hydrogen_bonds_accepted": 0, "angle_from_the_leaving_atom": 116}, {"atoms": "Ge6–F9", "group": "F", "length_ang": 1.728, "bond_order": 0.68, "charge": -0.54, "hydrogen_bonds_accepted": 0, "angle_from_the_leaving_atom": 112}, {"atoms": "Ge6–Cl10", "group": "Cl", "length_ang": 3.819, "bond_order": 0.03, "charge": -0.77, "hydrogen_bonds_accepted": 2, "angle_from_the_leaving_atom": 73}]}, {"point": "intermediate 5", "what": "an adduct", "molecules": "Ge₂H₃O₄ClF₃⁻ + H₃O⁺ + 2 H₂O", "free_energy_at_25_C_kJ_per_mol": {"ωB97M-V": -38.4, "PBE0-D3(BJ)": -34.5, "r²SCAN-D4": -41.5, "LC-ωPBE-D3(BJ)": -34.3, "ωB97M-V in C-PCM": -31.5}, "energy_without_thermal_terms_by_ωB97M-V_kJ_per_mol": -106.8, "centre": "Ge6", "centre's_charge": 1.7, "centre's_neighbours": [{"atoms": "Ge6–O5", "group": "O(Ge), which leaves", "length_ang": 1.781, "bond_order": 0.72, "charge": -0.93, "hydrogen_bonds_accepted": 0}, {"atoms": "Ge6–F7", "group": "F", "length_ang": 1.787, "bond_order": 0.58, "charge": -0.56, "hydrogen_bonds_accepted": 1, "angle_from_the_leaving_atom": 119}, {"atoms": "Ge6–F8", "group": "F", "length_ang": 1.841, "bond_order": 0.5, "charge": -0.59, "hydrogen_bonds_accepted": 1, "angle_from_the_leaving_atom": 89}, {"atoms": "Ge6–F9", "group": "F", "length_ang": 1.838, "bond_order": 0.51, "charge": -0.61, "hydrogen_bonds_accepted": 0, "angle_from_the_leaving_atom": 93}, {"atoms": "Ge6–Cl10", "group": "Cl", "length_ang": 2.176, "bond_order": 0.85, "charge": -0.34, "hydrogen_bonds_accepted": 0, "angle_from_the_leaving_atom": 121}]}, {"point": "saddle 5", "what": "Between the two ends of its descents, Ge6–O13 forms and H17 moves from O12 to O11.", "unstable_mode_per_cm": "74i", "that_mode_mostly_changes": ["Ge6–O13"], "free_energy_at_25_C_kJ_per_mol": {"ωB97M-V": -23.3, "PBE0-D3(BJ)": -15.9, "r²SCAN-D4": -27.2, "LC-ωPBE-D3(BJ)": -20.1, "ωB97M-V in C-PCM": -23.3}, "energy_without_thermal_terms_by_ωB97M-V_kJ_per_mol": -82.3, "centre": "Ge6", "centre's_charge": 1.7, "centre's_neighbours": [{"atoms": "Ge6–O5", "group": "O(Ge), which leaves", "length_ang": 1.823, "bond_order": 0.65, "charge": -0.9, "hydrogen_bonds_accepted": 1}, {"atoms": "Ge6–F7", "group": "F", "length_ang": 1.785, "bond_order": 0.59, "charge": -0.58, "hydrogen_bonds_accepted": 0, "angle_from_the_leaving_atom": 143}, {"atoms": "Ge6–F8", "group": "F", "length_ang": 1.808, "bond_order": 0.55, "charge": -0.61, "hydrogen_bonds_accepted": 0, "angle_from_the_leaving_atom": 88}, {"atoms": "Ge6–F9", "group": "F", "length_ang": 1.836, "bond_order": 0.51, "charge": -0.6, "hydrogen_bonds_accepted": 0, "angle_from_the_leaving_atom": 88}, {"atoms": "Ge6–Cl10", "group": "Cl", "length_ang": 2.178, "bond_order": 0.82, "charge": -0.37, "hydrogen_bonds_accepted": 0, "angle_from_the_leaving_atom": 110}, {"atoms": "Ge6–O13", "group": "OH₂", "length_ang": 3.094, "bond_order": 0.05, "charge": -0.74, "hydrogen_bonds_accepted": 1, "angle_from_the_leaving_atom": 72}], "other_changing_bonds": [{"atoms": "O11–H17", "length_ang": 1.111, "bond_order": 0.52}, {"atoms": "O12–H17", "length_ang": 1.333, "bond_order": 0.31}]}, "intermediate 2", "saddle 2", "intermediate 3", "saddle 3", "intermediate 4", "saddle 4", "the products' complex"], "barrier_at_25_C_kJ_per_mol": {"ωB97M-V": 24.8, "PBE0-D3(BJ)": 22.9, "r²SCAN-D4": 22.0, "LC-ωPBE-D3(BJ)": 23.1, "ωB97M-V in C-PCM": 29.1}}, "other_minima": [{"point": "intermediate 6", "what": "an adduct", "molecules": "Ge₂H₄O₅F₃⁻ + Cl⁻ + 2 H₃O⁺", "free_energy_at_25_C_kJ_per_mol": {"ωB97M-V": -10.1, "PBE0-D3(BJ)": -8.9, "r²SCAN-D4": -18.4, "LC-ωPBE-D3(BJ)": -8.6, "ωB97M-V in C-PCM": 2.1}, "energy_without_thermal_terms_by_ωB97M-V_kJ_per_mol": -79.7, "centre": "Ge6", "centre's_charge": 1.88, "centre's_neighbours": [{"atoms": "Ge6–O5", "group": "O(Ge), which leaves", "length_ang": 1.814, "bond_order": 0.65, "charge": -0.89, "hydrogen_bonds_accepted": 1}, {"atoms": "Ge6–F7", "group": "F", "length_ang": 1.846, "bond_order": 0.49, "charge": -0.61, "hydrogen_bonds_accepted": 0, "angle_from_the_leaving_atom": 90}, {"atoms": "Ge6–F8", "group": "F", "length_ang": 1.769, "bond_order": 0.62, "charge": -0.57, "hydrogen_bonds_accepted": 0, "angle_from_the_leaving_atom": 120}, {"atoms": "Ge6–F9", "group": "F", "length_ang": 1.806, "bond_order": 0.55, "charge": -0.62, "hydrogen_bonds_accepted": 0, "angle_from_the_leaving_atom": 90}, {"atoms": "Ge6–O13", "group": "OH", "length_ang": 1.805, "bond_order": 0.7, "charge": -0.82, "hydrogen_bonds_accepted": 1, "angle_from_the_leaving_atom": 119}]}], "net_reaction": {"about": "That bond's reaction with the neutral reagent, between separate molecules in the continuum with no explicit water, each at 1 mol/L but for water, which is pure. Against eight measured equilibria, ωB97M-V's net reactions are 28 kJ/mol (109%) too favourable for the four in which HF replaces a borate's OH, and 6 (47%) off on average for the rest.", "smiles": "Cl + [OH][Ge]([OH])([OH])[O][Ge]([F])([F])[F] >> [F][Ge]([F])([F])[Cl] + [OH][Ge]([OH])([OH])[OH]", "free_energy_at_25_C_kJ_per_mol": {"ωB97M-V": -21.3, "PBE0-D3(BJ)": -25.4, "r²SCAN-D4": -22.2, "LC-ωPBE-D3(BJ)": -19.0, "CCSD(T)": -19.0, "ωB97M-V in C-PCM": -17.4}, "energy_without_thermal_terms_by_ωB97M-V_kJ_per_mol": -16.1}, "other_saddles_or_held_points": {"about": "These are the structures' own B3LYP-D4 energies, with no thermal terms, above the reactants' complex. None is on the paths above.", "list": [{"between": ["the products' complex", "intermediate 3"], "is_a_saddle": true, "energy_kJ_per_mol": -36.8, "changing_bonds_ang": ["O–Ge 3.05", "O–H 1.03", "O–H 1.52"]}, {"between": ["intermediate 6", "intermediate 1"], "is_a_saddle": true, "energy_kJ_per_mol": -26.4, "changing_bonds_ang": ["O–H 1.19", "O–H 1.23"]}, {"between": ["intermediate 6", "intermediate 3"], "is_a_saddle": true, "energy_kJ_per_mol": -4.4, "changing_bonds_ang": ["O–H 1.43", "Ge–Cl 3.02", "O–H 1.06", "O–H 1.50", "O–H 1.04"]}, {"between": ["intermediate 6", "intermediate 2"], "is_a_saddle": true, "energy_kJ_per_mol": -0.9, "changing_bonds_ang": ["Ge–Cl 3.38", "O–H 1.06", "O–H 1.43"]}]}, "starts_in_the_search": 9298, "series": ["Ge–OGe(OH)₃, with OH or F on the centre, in which what changes is the number of F groups on the centre", "MF₃–OM(OH)₃, in which what changes is the element M", "GeF₃–OGe(OH)₃ with each etchant"], "structures_ang": {"the separate cluster": ["O -0.801 -0.196 1.585", "Ge 0.491 0.680 0.755", "O 0.388 2.438 0.768", "O 2.125 0.389 1.344", "O 0.348 0.108 -0.941", "Ge -0.622 -1.066 -1.737", "F -0.204 -1.119 -3.414", "F -2.323 -0.745 -1.677", "F -0.423 -2.680 -1.141", "H -0.828 -0.021 2.542", "H -0.475 2.767 0.465", "H 2.325 -0.556 1.452"], "the reactants' complex": ["O -0.242 -2.166 -0.205", "Ge -1.545 -1.074 0.196", "O -1.956 -0.072 -1.219", "O -2.886 -2.065 0.761", "O -1.035 0.118 1.440", "Ge -0.201 0.073 2.942", "F -1.274 0.452 4.251", "F 0.519 -1.443 3.364", "F 1.031 1.283 3.028", "Cl 2.437 -0.793 0.405", "O 1.319 2.096 -0.088", "O 0.100 1.287 -2.173", "O 1.812 -0.539 -2.670", "H 0.651 -1.765 -0.021", "H -2.768 0.454 -1.108", "H -3.717 -1.571 0.861", "H 1.719 1.234 0.186", "H 0.529 1.694 -1.323", "H 0.733 2.345 0.644", "H -0.728 0.807 -1.866", "H 0.773 0.557 -2.463", "H 2.574 -0.232 -3.188", "H 2.155 -0.681 -1.754"], "held point 1": ["O -1.197 -1.603 -1.472", "Ge 0.241 -1.900 -0.518", "O 0.236 -3.632 -0.214", "O 1.755 -1.270 -1.222", "O 0.254 -0.949 1.001", "Ge -0.773 -0.798 2.369", "F -0.526 -2.066 3.525", "F -2.469 -0.820 2.023", "F -0.441 0.669 3.218", "Cl -1.302 1.275 -2.663", "O 1.071 2.292 0.672", "O -1.575 1.948 0.426", "O 1.515 1.336 -1.588", "H -1.241 -0.683 -1.843", "H 0.992 -3.922 0.325", "H 2.029 -1.747 -2.025", "H -1.616 1.775 -0.542", "H 1.382 1.740 -0.609", "H 1.401 1.703 1.370", "H 0.077 2.206 0.698", "H -2.138 2.724 0.570", "H 1.720 0.357 -1.478", "H 0.603 1.366 -2.021"], "intermediate 1": ["O 0.879 -2.211 -2.692", "Ge 0.248 -1.269 -1.341", "O 0.150 -2.173 0.186", "O -1.475 -0.931 -1.641", "O 1.160 0.230 -1.183", "Ge 2.122 1.002 0.080", "F 2.356 2.734 -0.161", "F 3.724 0.674 -0.664", "F 2.589 0.068 1.507", "Cl -1.635 3.178 -0.044", "O -0.915 -0.458 2.011", "O -2.623 0.403 0.281", "O 0.588 1.547 1.179", "H 1.794 -1.968 -2.915", "H 1.000 -2.561 0.455", "H -1.651 -0.575 -2.529", "H -2.068 0.058 1.064", "H 0.073 0.790 1.594", "H -1.080 -0.728 2.928", "H -2.262 -0.102 -0.523", "H -2.352 1.380 0.152", "H -0.092 2.141 0.730", "H -0.530 -1.230 1.528"], "saddle 1": ["O -0.044 0.459 -2.430", "Ge 1.175 1.069 -1.264", "O 2.649 0.096 -1.283", "O 1.531 2.733 -1.731", "O 0.226 0.923 0.221", "Ge 0.701 0.688 1.913", "F 1.165 -0.473 3.167", "F 2.430 1.106 1.655", "F 0.288 2.148 2.807", "Cl 1.404 -2.268 0.338", "O -2.683 -0.749 0.217", "O -0.937 -1.761 -1.426", "O -1.109 -0.042 2.198", "H 0.256 0.463 -3.355", "H 2.471 -0.753 -0.807", "H 2.312 3.094 -1.279", "H -3.125 0.022 -0.179", "H -3.399 -1.334 0.522", "H -0.632 -0.938 -1.944", "H -1.672 -1.429 -0.808", "H -0.149 -2.010 -0.823", "H -1.168 -0.741 2.873", "H -1.690 -0.304 1.415"], "intermediate 2": ["O 2.033 -1.710 0.464", "Ge 1.161 -0.214 0.848", "O 0.472 -0.344 2.459", "O 2.234 1.219 0.834", "O -0.089 0.198 -0.347", "Ge 0.263 0.635 -2.157", "F -1.166 1.753 -2.134", "F 0.729 1.228 -3.804", "F 1.866 -0.244 -2.012", "Cl -0.863 -1.139 -2.965", "O -1.983 -1.659 2.430", "O -2.421 -0.102 0.422", "O 1.349 2.253 -1.474", "H 2.287 -1.698 -0.477", "H -0.363 -0.868 2.489", "H 3.177 1.004 0.931", "H -1.425 0.041 0.048", "H 1.786 2.059 -0.599", "H -1.976 -2.611 2.235", "H -2.957 -0.529 -0.272", "H -2.346 -0.752 1.205", "H -2.552 -1.553 3.211", "H 0.784 3.033 -1.337"], "saddle 2": ["O 2.016 -2.362 0.422", "Ge 0.669 -1.373 0.993", "O -0.342 -2.344 2.068", "O 1.148 0.073 1.911", "O -0.328 -0.726 -0.347", "Ge 0.306 -0.144 -2.063", "F -1.414 0.154 -2.540", "F 0.927 0.634 -3.574", "F 2.007 -0.277 -1.389", "Cl 0.356 -2.225 -2.923", "O -0.477 2.118 1.162", "O -2.321 0.375 0.457", "O 0.335 1.738 -1.324", "H 2.451 -1.909 -0.326", "H -0.554 -3.219 1.700", "H 1.566 -0.124 2.766", "H -1.382 -0.226 0.032", "H -0.420 2.997 1.569", "H 0.151 1.526 1.641", "H -1.867 1.158 0.877", "H -2.733 -0.136 1.175", "H 0.006 1.907 -0.387", "H -0.103 2.385 -1.901"], "intermediate 3": ["O 1.972 -2.331 0.569", "Ge 0.596 -1.389 1.132", "O -0.459 -2.381 2.133", "O 0.986 0.079 2.044", "O -0.326 -0.751 -0.290", "Ge 0.343 -0.140 -2.045", "F -1.368 0.255 -2.440", "F 1.000 0.601 -3.550", "F 2.024 -0.383 -1.364", "Cl 0.248 -2.211 -2.898", "O -0.562 2.124 1.088", "O -2.491 0.282 0.469", "O 0.436 1.706 -1.278", "H 2.392 -1.872 -0.185", "H -0.620 -3.263 1.756", "H 1.345 -0.091 2.931", "H -1.270 -0.370 -0.034", "H -0.475 3.017 1.458", "H 0.001 1.530 1.636", "H -2.074 1.125 0.758", "H -3.074 0.517 -0.270", "H 1.342 2.061 -1.259", "H 0.036 1.884 -0.360"], "saddle 3": ["O -0.288 0.145 -2.720", "Ge -1.090 1.090 -1.482", "O -2.381 0.303 -0.581", "O -1.657 2.521 -2.334", "O 0.135 1.577 -0.204", "Ge 0.743 0.924 1.636", "F -0.516 2.016 2.339", "F 1.916 2.294 1.489", "F 1.889 -0.162 0.713", "Cl 1.487 0.218 3.632", "O -0.298 -2.598 0.470", "O 1.271 -1.666 -1.427", "O -0.614 -0.426 1.473", "H 0.288 -0.563 -2.330", "H -2.010 -0.057 0.253", "H -2.259 3.065 -1.798", "H 0.786 2.229 -0.525", "H 0.297 -2.425 -0.319", "H 0.179 -3.213 1.052", "H 1.975 -2.157 -1.877", "H 1.708 -1.086 -0.765", "H -1.141 -0.507 2.286", "H -0.419 -1.521 1.020"], "intermediate 4": ["O 1.591 -0.263 -1.626", "Ge -0.151 -0.600 -1.758", "O -0.320 -2.294 -2.206", "O -1.046 0.445 -2.851", "O -0.744 -0.299 -0.079", "Ge -1.294 1.472 0.829", "F -2.976 1.011 0.333", "F -1.039 2.231 -0.832", "F -1.415 0.447 2.316", "Cl -1.987 3.391 1.793", "O 2.176 -0.012 0.950", "O 0.468 -1.965 1.608", "O 0.521 1.777 1.227", "H 2.132 -0.625 -2.348", "H -1.224 -2.526 -2.480", "H -1.214 1.297 -2.394", "H -0.395 -0.968 0.583", "H 2.168 -0.147 -0.040", "H 0.612 -2.877 1.307", "H 0.127 -2.033 2.515", "H 1.713 -0.819 1.311", "H 0.850 2.554 0.746", "H 1.447 0.802 1.096"], "saddle 4": ["O -0.331 0.533 -2.826", "Ge -0.109 -0.963 -1.915", "O 1.583 -1.250 -1.410", "O -0.685 -2.239 -2.996", "O -0.891 -0.885 -0.323", "Ge -1.310 1.740 0.790", "F -2.822 0.793 0.664", "F -1.559 2.205 -0.974", "F -0.970 0.848 2.344", "Cl -1.939 3.631 1.670", "O 2.065 -0.173 0.916", "O 0.628 -1.362 2.651", "O 0.484 1.799 0.512", "H -0.737 1.222 -2.256", "H 2.240 -1.143 -2.119", "H -0.461 -3.130 -2.678", "H -1.854 -1.008 -0.364", "H 1.988 -0.659 0.035", "H 1.573 -0.735 1.629", "H -0.050 -0.653 2.678", "H 1.006 -1.396 3.544", "H 0.681 2.173 -0.363", "H 1.470 0.652 0.792"], "the products' complex": ["O -0.855 0.774 -2.677", "Ge -0.087 -0.704 -2.095", "O 1.571 -0.407 -1.472", "O -0.062 -1.768 -3.502", "O -0.954 -1.464 -0.749", "Ge -1.190 2.118 1.315", "F -1.380 2.360 -0.447", "F -0.623 3.843 1.443", "F -1.696 0.369 1.057", "Cl -2.947 2.495 2.544", "O 1.806 -0.428 1.108", "O 0.559 -2.638 1.250", "O 0.354 1.514 2.011", "H -1.066 1.378 -1.935", "H 2.118 0.157 -2.045", "H 0.507 -2.545 -3.376", "H -1.265 -0.786 -0.101", "H 1.797 -0.339 0.098", "H 1.323 -1.327 1.286", "H -0.005 -2.763 2.030", "H -0.056 -2.414 0.512", "H 0.927 2.255 2.274", "H 1.221 0.319 1.471"], "held point 2": ["O 2.278 -3.077 -0.430", "Ge 1.262 -1.641 -0.409", "O 0.988 -1.268 -2.099", "O -0.265 -1.823 0.479", "O 2.205 -0.346 0.416", "Ge 2.018 1.347 0.644", "F 3.034 2.254 -0.431", "F 0.427 1.980 0.368", "F 2.509 1.843 2.224", "Cl -0.307 -0.378 3.133", "O -2.207 -0.378 -0.523", "O -2.587 0.994 1.565", "O -0.706 0.921 -2.218", "H 2.440 -3.447 0.454", "H 0.410 -0.475 -2.217", "H -0.235 -1.409 1.396", "H -2.387 1.936 1.443", "H -1.721 0.176 -1.216", "H -1.509 -1.028 -0.181", "H -1.859 0.642 2.143", "H -2.407 0.241 0.295", "H -1.056 1.244 -3.064", "H -0.323 1.695 -1.771"], "intermediate 5": ["O 2.045 0.712 1.155", "Ge 0.518 0.075 1.806", "O 0.854 -0.582 3.411", "O -0.652 1.423 1.822", "O -0.287 -1.059 0.720", "Ge 0.417 -2.098 -0.544", "F 1.062 -1.342 -2.028", "F -1.220 -2.150 -1.384", "F 2.104 -1.963 0.172", "Cl 0.436 -4.266 -0.352", "O -2.644 0.160 -1.502", "O 1.271 1.471 -1.479", "O -1.103 2.025 -0.722", "H 2.641 -0.026 0.926", "H 0.078 -1.002 3.819", "H -0.441 2.131 2.454", "H -1.732 1.275 -1.063", "H -1.026 1.907 0.272", "H -2.953 0.278 -2.414", "H 1.246 0.583 -1.882", "H -2.151 -0.692 -1.497", "H -0.153 1.820 -1.087", "H 1.692 1.320 -0.604"], "saddle 5": ["O -2.936 1.843 0.005", "Ge -1.299 1.383 0.484", "O -1.277 1.813 2.199", "O 0.004 2.178 -0.436", "O -0.917 -0.352 0.334", "Ge -1.172 -1.371 -1.157", "F -0.454 -1.819 -2.728", "F -0.135 -2.639 -0.391", "F -1.824 0.127 -1.993", "Cl -3.074 -2.421 -1.004", "O 0.863 -1.120 2.052", "O 2.814 -0.812 0.618", "O 1.516 0.127 -1.478", "H -3.126 1.517 -0.892", "H -0.406 1.678 2.608", "H -0.108 3.136 -0.548", "H 1.786 -0.999 1.446", "H 0.102 -0.894 1.416", "H 0.769 -2.056 2.303", "H 2.410 -0.424 -0.216", "H 3.419 -0.138 0.968", "H 1.092 0.985 -1.255", "H 1.951 0.256 -2.334"], "intermediate 6": ["O 0.725 -0.272 -1.939", "Ge 1.776 0.295 -0.606", "O 2.339 1.948 -0.837", "O 3.262 -0.630 -0.418", "O 0.672 0.230 0.798", "Ge -0.029 -1.278 1.524", "F 1.253 -2.284 0.656", "F 0.604 -1.884 3.061", "F -1.244 -0.283 2.415", "Cl -2.990 1.927 -0.715", "O -1.788 -0.683 -1.503", "O -0.661 2.394 0.991", "O -1.346 -2.132 0.634", "H 1.116 -0.232 -2.829", "H 1.619 2.570 -1.037", "H 3.050 -1.514 -0.065", "H -1.503 2.251 0.409", "H -1.739 -1.265 -0.671", "H -2.212 0.203 -1.238", "H -0.127 1.509 0.989", "H -0.952 2.580 1.904", "H -1.008 -2.952 0.234", "H -0.818 -0.496 -1.754"]}, "run_times": ["search by a learned potential (OrbMol-v2) plus a model of solvation, 3 runs (11 to 23 atoms): 119 to 1,780 s each on 16 vCPUs (AMD EPYC).", "convergence of saddles, with the descents to their ends, by B3LYP-D4 in C-PCM water, in PySCF, 11 runs (23 atoms): 565 to 901 s each on 16 vCPUs (AMD EPYC, Intel Xeon).", "relaxation of the lowest candidates by B3LYP-D4 in C-PCM water, in PySCF, 10 runs (23 atoms): 44 to 712 s each on 16 vCPUs (AMD EPYC, Intel Xeon).", "vibrations by B3LYP-D4 in C-PCM water, in PySCF, 15 runs (23 atoms): 460 to 984 s each on 32 vCPUs (AMD EPYC, Intel Xeon).", "relaxation of the lowest candidates by B3LYP-D4 in C-PCM water, in PySCF (12 atoms): 267 s on 8 vCPUs (AMD EPYC).", "vibrations by B3LYP-D4 in C-PCM water, in PySCF (12 atoms): 195 s on 16 vCPUs (AMD EPYC).", "relaxation of the lowest candidates by B3LYP-D4 in C-PCM water, in PySCF, 4 runs (2 to 11 atoms): 16 to 324 s each on 4 vCPUs (AMD EPYC, Intel Xeon).", "vibrations by B3LYP-D4 in C-PCM water, in PySCF, 4 runs (2 to 11 atoms): 7 to 170 s each on 4 vCPUs (AMD EPYC).", "search by a learned potential (OrbMol-v2) plus a model of solvation, 3 runs (2 to 9 atoms): 9 to 198 s each on 4 vCPUs (AMD EPYC, Intel Xeon).", "def2-TZVPD single points in PySCF, in four functionals in SMD water, and in ωB97M-V also in C-PCM and a vacuum, 15 runs (23 atoms): 579 to 824 s each on 8 vCPUs (AMD EPYC, Intel Xeon).", "def2-TZVPD single points in PySCF, in four functionals in SMD water, and in ωB97M-V also in C-PCM and a vacuum, 5 runs (2 to 12 atoms): 9 to 194 s each on 4 vCPUs (AMD EPYC)."]}